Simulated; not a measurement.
{"formula": "Na2Rh2GeSe6", "space_group": "C2/m", "property": "electric field gradients and quadrupole couplings", "method": {"name": "r²SCAN", "program": "dft", "known_error": "In our tests on 74 crystals, 83 quadrupole couplings of various elements lay typically 10% from the measured ones, and within 25% four times in five, though small ones can be far off."}, "notes": ["The gradients are for atoms at rest. Vzz is the tensor's principal value of largest size. A coupling is the size of eQVzz/h, for the isotope's tabulated quadrupole moment Q (Stone, IAEA, INDC(NDS)-0833, 2021). A site's number counts its element's sites in the structure's order.", "The remaining notes are on the crystal's structure and ground state.", "The gap in r²SCAN is typically 20 to 30% too narrow, by our tests."], "caution": "Some of these results are doubtful; see the notes after them.", "values": {"sites": {"Na": {"Vzz_1e21_V_per_m2": -0.32, "asymmetry": 0.22, "Vzz_axis": "at 40° to its shortest bond (to Se)", "isotope": "23Na", "quadrupole_coupling_size_MHz": 0.795, "highest_NQR_line_MHz": 0.401}, "Rh": {"Vzz_1e21_V_per_m2": 2.46, "asymmetry": 0.38}, "Ge": {"Vzz_1e21_V_per_m2": 4.43, "asymmetry": 0.74, "isotope": "73Ge", "quadrupole_coupling_size_MHz": 21.0, "highest_NQR_line_MHz": 3.34}, "Se1": {"Vzz_1e21_V_per_m2": 9.91, "asymmetry": 0.94}, "Se2": {"Vzz_1e21_V_per_m2": -9.08, "asymmetry": 0.41}}}, "structure": {"cell": {"a": 6.408, "b": 11.186, "c": 7.21, "beta": 107.19}, "sites": [["Na", "4g", 0, 0.1645, 0], ["Rh", "4h", 0, 0.3325, 0.5], ["Ge", "2c", 0, 0, 0.5], ["Se", "4i", 0.2754, 0, 0.307], ["Se", "8j", 0.2349, 0.1717, 0.6933]], "relaxed_in": "r²SCAN", "starting_structure": "a calculated one from the Alexandria database"}, "ground_state": {"method": "r²SCAN", "program": "dft", "energy_above_hull_meV_per_atom": 7, "magnetic_order": "none"}, "notes_on_the_results": {"notes": ["Where the asymmetry is near 1, Vzz's sign and axis say little."]}, "run_times": {"this_property": ["r²SCAN single point with electric field gradients (11 atoms, 180 k-points): 41 s on 4 vCPUs (Intel Xeon)."]}}